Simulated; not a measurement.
{"formula": "Ba2PaSb3", "space_group": "C2/m", "property": "spin–orbit splittings at the band edges", "method": {"name": "r²SCAN with spin–orbit coupling", "program": "dft", "known_error": "In our tests on 11 semiconductors with no atom heavier than tellurium, r²SCAN's split-off energies were typically 5% under the measured ones (in Carrier and Wei, arXiv:cond-mat/0403409), while its gaps are usually too narrow, and its spin splittings have had only one test against measurement (Sakano et al., arXiv:1205.3005)."}, "notes": ["The bands, and so the gap, were made self-consistent with spin–orbit coupling, with no atom moved.", "The crystal has an inversion, which with time reversal keeps every level twofold, so no band's spins are split.", "Coordinates of k are in the reciprocal axes of the conventional cell.", "The remaining notes are on the crystal's structure and ground state.", "Few compounds of Pa have been made, so a missing competing phase is likelier than usual.", "Without spin–orbit coupling, a narrow gap in r²SCAN+rVV10 of a compound of Sb, Te, Hg or Tl can be too wide as well as too narrow."], "caution": "Some of these results are doubtful; see the notes after them.", "values": {"r²SCAN_gap_without_the_coupling_eV": 0.85, "r²SCAN_gap_with_the_coupling_eV": 0.76, "valence_top_at": "Γ", "conduction_bottom_at": "zone-boundary point k = (0, 1, 0)", "valence_spin_splitting_meV": 0, "valence_spin_splitting_coefficient_α_eV_Å": 0, "conduction_spin_splitting_meV": 0, "conduction_spin_splitting_coefficient_α_eV_Å": 0}, "structure": {"cell": {"a": 8.158, "b": 14.127, "c": 8.34, "beta": 109.15}, "sites": [["Ba", "2a", 0, 0, 0], ["Ba", "2d", 0, 0.5, 0.5], ["Ba", "4g", 0, 0.3419, 0], ["Pa", "4h", 0, 0.1682, 0.5], ["Sb", "4i", 0.2055, 0, 0.7107], ["Sb", "8j", 0.2447, 0.1825, 0.2844]], "relaxed_in": "r²SCAN+rVV10", "starting_structure": "a calculated one from the Alexandria database"}, "ground_state": {"method": "r²SCAN+rVV10", "program": "dft", "energy_above_hull_meV_per_atom": 0, "magnetic_order": "none"}, "notes_on_the_results": {"notes": ["Without the coupling, the valence edge at Γ has three levels within 39 meV. With it, the second pair of levels there lies 23 meV lower than the first, and the third 278 meV lower. The closest fit to one threefold level has a split-off energy of 265 meV. That doesn't count as a value, since without the coupling another level lies only 266 meV beyond them, and may be among those pairs.", "Without the coupling, the conduction edge isn't a threefold level that lies clear of the other bands, so it gets no split-off energy."]}, "run_times": {"this_property": ["r²SCAN single point, 2 runs (12 atoms): 10 s (3×3×3 k-mesh) and 14 s (100 k-points) on 4 vCPUs (AMD EPYC).", "r²SCAN single point with band energies, 2 runs (12 atoms, 63 k-points): 17 s (bands at 50 k-points) and 20 s (bands at 85 k-points) on 16 vCPUs (Intel Xeon).", "r²SCAN+SOC single point with band energies (12 atoms, 32 k-points, with a search for the band edges over many further k-points): 35 s on 16 vCPUs (Intel Xeon).", "Together these used 21 vCPU-minutes."]}}